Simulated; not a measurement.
{"formula": "MnFeCoAl", "space_group": "F-43m", "property": "magnetocrystalline anisotropy and orbital moments", "method": {"name": "r²SCAN with spin–orbit coupling, by second variation with a local stand-in for r²SCAN's exchange–correlation kernel in the spins' response", "program": "dft", "known_error": "We haven't tested its orbital moments against measurements."}, "notes": ["In the calculated order, spins are opposed in all of the Fe–Mn pairs at 2.49 Å and in all of the Co–Fe pairs at 2.88 Å. The real crystal's pattern can be another.", "Orbital moments are means over a site's atoms, within atomic spheres, in second variation, and positive where parallel to the atom's spin.", "The finest k-mesh has 729 points, with 40 empty bands and a smearing of 0.1 eV.", "The remaining notes are on the crystal's structure and ground state.", "r²SCAN puts the magnetic metals Cr, Fe and Co too low in energy beside many of their compounds, so one that has been made can seem unstable, most of all where that element is among its competing phases.", "r²SCAN can give a metal moments that are too large, or that the real one lacks, and can choose the wrong order."], "values": {"anisotropy_constant_MJ_per_m3": null, "spin_magnetisation_T": 0.73, "orbital_moments_μB": {"spins along a": {"Mn": 0.01, "Fe": 0.052, "Co": 0.043}}}, "measured": ["Measured: saturation moment per atom 0.775 μB (5 K, SQUID magnetometry)."], "structure": {"cell": {"a": 5.758}, "sites": [["Mn", "4a", 0, 0, 0], ["Fe", "4c", 0.25, 0.25, 0.25], ["Co", "4d", 0.75, 0.75, 0.75], ["Al", "4b", 0.5, 0.5, 0.5]], "relaxed_in": "r²SCAN", "starting_structure": "a calculated one from the Materials Project"}, "ground_state": {"method": "r²SCAN", "program": "dft", "energy_above_hull_meV_per_atom": 135, "magnetic_order": "ferrimagnetic"}, "notes_on_the_results": {"notes": ["Spin–orbit coupling is added to the collinear state by second variation. In r²SCAN the spin moments within atomic spheres are Mn 3.19, Fe −1.58, Co 1.43 μB.", "The crystal and its order are cubic, so to second order in the coupling no direction is favoured. The fourth-order constant that is left isn't calculated. In a metal it is usually some hundredths of a MJ/m³, but can be much more where an atom has a large orbital moment."]}, "run_times": {"this_property": ["r²SCAN single point with force-theorem magnetic anisotropy (4 atoms, 9×9×9 k-mesh, spin-polarised): 26 s on 4 vCPUs (AMD EPYC)."]}}